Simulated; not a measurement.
{"formula": "Rb3Co(CN)6", "space_group": "P2_1/c", "property": "Seebeck coefficient against doping and temperature", "of": {"carriers": "holes"}, "method": {"name": "Boltzmann equation at a constant relaxation time, on r²SCAN's bands with spin–orbit coupling", "program": "The DFT code and BoltzTraP2 26.3.1", "known_error": "In our only tests with gaps over 1 eV in r²SCAN, on three oxides and TiCoSb, whose gaps reach 2.2 eV, it fell short of all 14 measured coefficients, typically by a third. Our checks add no k-points between the lines that a note describes, so a value can occasionally be off by several times what they show, above all where many bands cross near an edge, as in a supercell."}, "notes": ["Each mass is that of one parabolic band with as many holes and the same conductivity or Seebeck coefficient.", "The values without an axis are for grains of all orientations side by side. In so low a symmetry the axes are the conductivity's principal ones, which are found anew at each doping and temperature.", "While one sign of carrier conducts, the coefficient depends on how the relaxation time changes with energy, and not on its length. The second set of values has scattering in proportion to the density of states, which in doped crystals missed measurements by more, nearly always falling short, and sometimes had the wrong sign.", "Doping only moves the Fermi level in the static crystal's bands, which is crude at 10²¹ per cm³. Phonon drag and polarons are left out, and whether the crystal can be so doped or so heated isn't calculated.", "The remaining notes are on the crystal's structure and ground state.", "The gap in r²SCAN is typically 20 to 30% too narrow, by our tests.", "r²SCAN puts the magnetic metals Cr, Fe and Co too low in energy beside many of their compounds, so this crystal's energy above the hull may be too high."], "caution": "Some of these results are doubtful; see the notes after them.", "structure": {"cell": {"a": 7.242, "b": 10.615, "c": 8.688, "beta": 108.04}, "sites": [["Rb", "2a", 0, 0, 0], ["Rb", "4e", 0.4986, 0.2281, 0.1269], ["Co", "2c", 0, 0, 0.5], ["C", "4e", 0.1163, 0.6592, 0.0228], ["C", "4e", 0.1738, 0.0556, 0.3925], ["C", "4e", 0.181, 0.0463, 0.6983], ["N", "4e", 0.1952, 0.7439, 0.5406], ["N", "4e", 0.2811, 0.0895, 0.3254], ["N", "4e", 0.2936, 0.0731, 0.8219]], "relaxed_in": "r²SCAN", "starting_structure": "a calculated one from the Materials Cloud three-dimensional crystals database, as copied in the data set Massive Atomic Diversity"}, "values": {"net_doping_per_cm3": [1e+18, 1e+19, 1e+20, 1e+21], "seebeck_coefficient_microvolt_per_K": {"300 K": [752, 554, 355, 155], "600 K": [822, 624, 425, 229], "900 K": [846, 647, 449, 250]}, "seebeck_coefficient_with_scattering_by_density_of_states_microvolt_per_K": {"300 K": [723, 524, 326, 130], "600 K": [806, 607, 409, 215], "900 K": [839, 641, 442, 245]}, "seebeck_coefficient_by_axis_microvolt_per_K": {"best conducting": {"300 K": [736, 538, 339, 133], "600 K": [837, 638, 440, 244], "900 K": [856, 657, 459, 259]}, "second": {"300 K": [763, 564, 366, 170], "600 K": [null, null, null, null], "900 K": [null, null, null, null]}, "third": {"300 K": [769, 571, 372, 176], "600 K": [829, 631, 432, 234], "900 K": [847, 649, 450, 250]}}, "conductivity_over_relaxation_time_1e18_per_ohm_m_s": {"300 K": [0.00049, 0.0048, 0.048, 0.39], "600 K": [0.00026, 0.0026, 0.025, 0.23], "900 K": [0.00019, 0.0019, 0.019, 0.18]}, "conductivity_over_relaxation_time_by_axis_1e18_per_ohm_m_s": {"best conducting": {"300 K": [0.00064, 0.0064, 0.062, 0.5], "600 K": [0.00035, 0.0035, 0.035, 0.32], "900 K": [0.00027, 0.0027, 0.027, 0.26]}, "second": {"300 K": [0.00059, 0.0059, 0.058, 0.48], "600 K": [null, null, null, null], "900 K": [null, null, null, null]}, "third": {"300 K": [0.00023, 0.0023, 0.022, 0.19], "600 K": [0.00013, 0.0013, 0.013, 0.12], "900 K": [9.9e-05, 0.00099, 0.0099, 0.094]}}, "fermi_level_below_the_valence_band_top_eV": {"300 K": [-0.19, -0.13, -0.07, -0.01], "600 K": [-0.43, -0.31, -0.19, -0.06], "900 K": [-0.67, -0.49, -0.31, -0.13]}, "conductivity_mass_in_electron_masses": {"300 K": [58, 58, 59, 72], "600 K": [110, 110, 110, 120], "900 K": [150, 150, 150, 160]}, "seebeck_mass_in_electron_masses": {"300 K": [7.4, 7.4, 7.3, 6.4], "600 K": [6.4, 6.4, 6.3, 6.1], "900 K": [5.1, 5.1, 5.1, 4.9]}, "highest_power_factor_over_relaxation_time_1e10_W_per_m_K2_s": {"300 K": 1.0, "600 K": 1.2, "900 K": 1.1}, "doping_at_that_power_factor_per_cm3": {"300 K": 6e+20, "600 K": 1e+21, "900 K": 1e+21}, "seebeck_coefficient_at_that_power_factor_microvolt_per_K": {"300 K": 199, "600 K": 229, "900 K": 250}, "gap_of_these_bands_eV": 4.81}, "ground_state": {"method": "r²SCAN", "program": "dft", "energy_above_hull_meV_per_atom": 38, "magnetic_order": "none"}, "notes_on_the_results": {"notes": ["The holes are so heavy that they may hop rather than move in bands, which the calculation assumes.", "The bands have a gap of 4.81 eV, against a gap of 4.84 eV without spin–orbit coupling.", "Within 0.3 eV of their top, the valence bands have maxima at the zone-boundary point k = (0.5, 0.5, −0.5) (one valley), at the zone-boundary point k = (0.5, 0, −0.5) (one valley, 0.04 eV lower), at the zone-boundary point k = (0.5, 0.5, −0.5) (one valley, 0.09 eV lower), at the zone-boundary point k = (0.5, 0.5, −0.5) (one valley, 0.11 eV lower) and further off at other points. Here k is in the reciprocal axes of the conventional cell. Valleys with a barrier of under 15 meV between them count as one. Where two bands cross, the interpolation can make the crossing look like a valley.", "The sums count the calculated bands' states within 1.2 eV of the band edges, with BoltzTraP2's limit on the Fermi function's argument (fd._FD_XMAX) set to 60. For the second set, our script finds the mean squared velocity at each energy in bins of 0.005 meV, on up to eight randomly shifted k-meshes.", "BoltzTraP2 interpolated the bands from 77 k-points that symmetry leaves distinct, and misses further points near the edges by about 1 meV. The crystal's lattice planes lie up to 10.6 Å apart, so each k-point near a band edge was put on a line of 12 across the zone, at right angles to those planes. As a check, the sums were repeated with lines of half as many, and with a Fourier series that is smoother from one line to the next, each time with other random shifts. That changes the given tables of Seebeck coefficients and conductivities by 5% or less, with a coefficient's size taken as at least 86 μV/K and at most 500. Any that it changes by over 5%, or doesn't give, is null, as is an axis's coefficient wherever its conductivity is. So is any mass or power factor that rests on one, or itself changes by over 10%, or whose best doping isn't settled.", "The highest power factor is sought among the dopings of 10¹⁷ to 10²¹ per cm³ that give the coefficient the carriers' own sign, and leave the Fermi level within 0.5 eV of the gap. At 600 and 900 K it is still rising at one of those limits."]}, "run_times": {"this_property": ["r²SCAN+SOC single point with band energies, 2 runs (32 atoms, 20 k-points): 37 s (bands at 22 k-points) and 45 s (bands at 32 k-points) on 16 vCPUs (Intel Xeon).", "r²SCAN+SOC single point with band energies (32 atoms, 20 k-points, bands at 61 k-points): 2.2 min on 16 vCPUs (Intel Xeon).", "BoltzTraP2, band interpolation and Boltzmann transport, 3 runs (32 atoms, 18 bands): from 16 s to 19 s (both of those: 77 irreducible k-points) on 4 vCPUs (AMD EPYC), summing to 54 s.", "BoltzTraP2, band interpolation and search for valleys (32 atoms, 18 bands, 22 irreducible k-points): 2 s on 4 vCPUs (AMD EPYC).", "Together these used 61 vCPU-minutes."]}}